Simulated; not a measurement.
{"material": "amorphous SiO₂/largely crystalline HfO₂ with an oxide layer of Dy, at 10.9×10¹⁴ cations/cm²", "family": "thinner and thicker dipole layers between amorphous silica and largely crystalline hafnia", "design": {"dopant": "Dy", "codopant": null, "share": 50, "cations": 12}, "added_cations_1e14_per_cm2": {"Dy": 10.88}, "method": "Learned potentials made this structure. NEP89 quenched the two films, and PET-MAD relaxed them, and then, with every mass set to 25 u, melted the middle of the stack at 5000 K, held it at 3200 K for 4.5 ps, cooled it to 1400 K in 9 ps and then to 100 K, and relaxed it. r²SCAN in our DFT code at 500 eV (PAW, Γ point, dipole correction) then relaxed it for up to 12 steps, towards 0.12 eV/Å. Atoms tagged 0 stayed where the potentials put them, and those tagged 2 moved as one body. The undoped stacks' and crystalline oxides' values were calculated beforehand in our DFT code, with the same PAW files. A threshold shift is the vacuum step of a blank, which is the same stack with a layer of HfO₂, less this stack's. The learned potential is poor for open 4f shells, so it melted Y in place of Dy, and only the DFT relaxation tells the two apart. There Dy is trivalent, with its 4f electrons held in the core, so their levels are left out of the gap. The blank's layer has as many cations as this one. What HSE06 adds to the blank is taken from a blank with eight. No cell was tested for whether bonds still join the silica to the hafnia.", "check_against_measurements": "At this dose the method failed its check. With La, Al and Y, mean shifts from the blank were 0.37 V off, where predicting no shift gives 0.29, though the three came out in the measured order. From the stack with no layer, which wasn't the check's zero, they were 0.20 V off. The measured values were interpolated or scaled from other doses, and the other elements and quantities are unchecked at this one. Measured with Dy alone, in other stacks: about −0.25 V from a 1 nm cap, of which an unknown share reached the interface (Van Elshocht et al., Journal of Vacuum Science and Technology B 27, 209, 2009).", "limits": "There is no silicon channel, gate metal or fixed charge, and the layer was put at the interface by hand. The potentials have no explicit long-range electrostatics. PET-MAD's energies favour large dipoles more than r²SCAN's do, so it probably exaggerates differences between layers. The slab's free faces can set its gap. The melt's height is fixed by an assumed volume for each oxide, which the added thickness mostly repeats.", "note": "This is one small glass. Its step scatters from glass to glass by 0.6 to 1.2 V, depending on the layer, so only the mean of many is a prediction. A state's shares are as our DFT code divides it among the atoms, and another division would give other shares.", "caution": "Some of these results are doubtful; see the notes after them.", "zero_of_the_shifts": "The blank only adds HfO₂ to HfO₂, which should shift nothing, yet its vacuum step lies 0.41 ± 0.05 V from that of the stack with no layer, for an unknown cause. So the zero of these shifts is unsure by about that much, and those from the blank were mostly more negative than the measured ones.", "threshold_shift_of_all_cells_V": {"mean": -0.648, "standard_error": 0.07, "cells": 127, "mean_from_the_stack_with_no_layer": -0.243}, "r2SCAN": {"vacuum_step_hafnia_less_silica_eV": -1.925, "slab_gap_eV": 3.66, "highest_filled_state_shares": {"O": 0.95, "Si": 0.02, "Hf": 0.01, "Dy": 0.02}, "lowest_empty_state_shares": {"O": 0.39, "Si": 0.0, "Hf": 0.61, "Dy": 0.0}, "threshold_shift_V": -0.866, "largest_force_left_eV_per_angstrom": 0.107, "dopants": {"Dy": {"effective_coordination_number": 5.53, "oxygen_bond_angstrom": 2.277, "share_of_its_oxygens_on_Si": 0.29, "share_of_its_oxygens_on_Hf": 0.55}}, "Si_O_Si_bridges": 45, "oxygens_on_one_Si": 7, "O_O_bonds": 0}, "structure_from_the_learned_potentials": {"cell_angstrom": [10.5, 10.5, 31.0], "elements": "O O O O O O Si O O O O Si O Si O O O O O O Si Si O O O Si O O Si Si O O Si O O O Si Si O O O Si O Si O Si O O O O O Si Si Si O O Si Si O Si O Si O Si O O O Si O O O Si O Hf Hf O O Hf O Hf Hf O O Hf O O Hf O O O O O Hf Hf Hf O O O O O O Hf O Hf O O O Hf O Hf O Hf Hf Hf O O Hf O O O O O O Hf O O O O O O O O Hf O O O Hf Hf O O Hf Hf O O O Dy O O Dy Dy Dy Dy O O O Dy O O O O O O Dy Dy O O Dy O Dy O Dy Dy O O", "tags": "011100101001001010101011100101000010110010110100011001110010010011011101122211221122222221111111222122221222111221111121211112221121122121222111111111111111111111111111111111", "positions_angstrom": [[5.513, 0.102, 5.767], [8.728, 9.166, 11.638], [7.672, 7.014, 12.798], [6.051, 7.092, 10.737], [1.048, 9.253, 6.53], [4.401, 6.578, 8.655], [4.322, 3.562, 9.899], [0.268, 1.223, 5.725], [9.146, 2.221, 18.101], [9.171, 1.807, 7.712], [7.974, 6.078, 5.597], [3.991, 2.09, 12.295], [6.774, 4.021, 6.576], [9.333, 6.546, 8.339], [4.749, 2.302, 10.848], [2.059, 8.61, 8.844], [3.86, 9.304, 16.036], [5.366, 3.629, 8.657], [9.595, 6.499, 9.921], [2.837, 3.448, 9.217], [5.056, 7.713, 9.628], [8.251, 4.642, 6.376], [4.148, 4.8, 10.974], [5.396, 8.277, 13.078], [4.107, 3.441, 13.315], [6.03, 10.327, 8.781], [4.247, 4.987, 6.613], [6.771, 0.036, 10.234], [10.263, 1.562, 8.864], [2.326, 8.563, 10.405], [8.074, 7.434, 7.784], [4.642, 2.486, 6.358], [9.298, 1.867, 6.092], [9.106, 3.44, 5.654], [9.403, 0.663, 9.99], [2.879, 0.58, 6.266], [7.082, 1.277, 13.66], [0.337, 6.268, 10.941], [4.71, 0.629, 8.24], [7.489, 8.835, 5.67], [5.51, 1.425, 13.164], [4.408, 0.924, 6.65], [1.654, 7.171, 10.837], [1.924, 10.207, 12.793], [7.22, 0.104, 7.727], [4.033, 4.956, 12.611], [5.75, 8.758, 8.544], [9.016, 5.047, 7.765], [2.831, 7.26, 6.71], [0.35, 2.777, 9.705], [1.656, 9.778, 11.235], [1.318, 0.357, 6.646], [1.547, 7.996, 7.436], [1.661, 3.395, 10.422], [2.751, 5.677, 13.228], [2.367, 2.646, 11.668], [7.268, 7.373, 6.351], [4.265, 6.544, 7.033], [3.9, 1.812, 15.775], [5.257, 3.793, 7.045], [1.049, 0.831, 8.183], [8.952, 7.992, 12.762], [5.643, 7.14, 6.391], [7.098, 10.354, 6.115], [3.34, 0.611, 12.714], [3.936, 8.508, 10.522], [0.276, 7.023, 7.719], [8.247, 0.133, 11.017], [5.447, 5.674, 12.994], [0.933, 4.781, 10.972], [8.124, 0.929, 5.453], [6.108, 7.048, 12.39], [6.009, 1.873, 20.915], [0.451, 1.916, 25.116], [0.452, 7.171, 25.114], [5.704, 3.07, 25.538], [2.561, 7.166, 18.354], [5.449, 3.439, 19.776], [9.206, 8.321, 25.539], [9.203, 9.756, 24.01], [0.264, 0.822, 21.408], [9.204, 7.277, 21.742], [2.197, 8.319, 25.54], [7.451, 7.173, 25.119], [7.451, 0.667, 23.53], [3.951, 0.667, 23.527], [2.202, 4.505, 24.017], [5.702, 8.32, 25.547], [9.202, 5.879, 25.488], [8.999, 1.906, 21.296], [9.238, 9.932, 21.932], [2.306, 7.298, 21.325], [7.536, 5.975, 17.811], [0.375, 1.202, 17.925], [6.015, 8.593, 19.214], [5.525, 7.234, 20.962], [7.455, 3.393, 23.723], [3.952, 5.918, 23.532], [0.455, 5.91, 23.535], [5.71, 7.025, 17.92], [0.453, 3.384, 23.725], [3.951, 7.169, 25.119], [5.699, 0.629, 25.484], [2.201, 9.754, 24.009], [5.424, 2.654, 18.004], [0.452, 8.634, 23.716], [2.204, 5.877, 25.489], [5.703, 4.51, 24.013], [7.541, 9.828, 19.94], [4.129, 0.575, 21.328], [1.472, 7.586, 15.996], [5.701, 9.758, 24.015], [9.206, 4.508, 24.016], [7.388, 6.007, 21.363], [5.7, 4.766, 21.885], [9.113, 4.791, 21.77], [2.214, 3.675, 19.806], [5.728, 10.01, 21.971], [2.2, 3.066, 25.545], [7.733, 7.265, 19.647], [3.952, 3.392, 23.728], [8.741, 7.368, 17.058], [2.181, 4.714, 21.867], [3.953, 6.081, 21.429], [9.287, 4.906, 17.944], [9.201, 0.626, 25.483], [3.953, 8.641, 23.73], [0.451, 0.66, 23.531], [3.951, 4.849, 19.783], [0.772, 2.22, 20.081], [7.451, 5.919, 23.535], [0.628, 4.975, 19.796], [9.186, 8.624, 20.286], [9.202, 3.068, 25.542], [5.7, 5.878, 25.487], [2.159, 0.064, 17.872], [7.452, 1.923, 25.112], [0.53, 6.207, 21.387], [7.451, 8.641, 23.728], [2.2, 0.624, 25.481], [3.951, 1.919, 25.113], [7.449, 0.643, 21.459], [2.217, 10.354, 21.67], [3.617, 2.271, 20.384], [6.297, 9.686, 17.573], [1.498, 9.784, 15.652], [0.914, 0.427, 13.773], [0.106, 10.154, 19.775], [3.8, 7.044, 16.673], [9.297, 3.606, 19.803], [0.41, 6.4, 17.59], [4.724, 9.923, 14.094], [7.139, 4.684, 16.388], [4.301, 9.801, 19.676], [0.215, 7.519, 19.628], [2.096, 8.871, 19.555], [8.02, 1.095, 12.322], [10.08, 10.1, 16.917], [6.988, 10.392, 14.559], [10.166, 6.85, 12.341], [9.456, 8.41, 14.235], [1.96, 3.199, 17.938], [9.14, 3.442, 16.184], [5.458, 3.451, 15.686], [3.84, 4.904, 16.022], [0.455, 2.024, 16.11], [8.27, 9.294, 16.087], [0.457, 4.949, 15.583], [4.367, 0.523, 17.466], [7.159, 4.667, 19.674], [1.102, 6.656, 14.128], [2.189, 3.378, 15.767], [2.396, 8.878, 13.645], [7.499, 2.483, 14.685]]}, "structure_after_r2SCAN": {"cell_angstrom": [10.5, 10.5, 31.0], "elements": "O O O O O O Si O O O O Si O Si O O O O O O Si Si O O O Si O O Si Si O O Si O O O Si Si O O O Si O Si O Si O O O O O Si Si Si O O Si Si O Si O Si O Si O O O Si O O O Si O Hf Hf O O Hf O Hf Hf O O Hf O O Hf O O O O O Hf Hf Hf O O O O O O Hf O Hf O O O Hf O Hf O Hf Hf Hf O O Hf O O O O O O Hf O O O O O O O O Hf O O O Hf Hf O O Hf Hf O O O Dy O O Dy Dy Dy Dy O O O Dy O O O O O O Dy Dy O O Dy O Dy O Dy Dy O O", "tags": "011100101001001010101011100101000010110010110100011001110010010011011101122211221122222221111111222122221222111221111121211112221121122121222111111111111111111111111111111111", "positions_angstrom": [[5.513, 0.102, 5.767], [8.711, 9.161, 11.546], [7.681, 7.084, 12.841], [6.071, 7.125, 10.748], [1.048, 9.253, 6.53], [4.401, 6.578, 8.655], [4.32, 3.596, 9.867], [0.268, 1.223, 5.725], [9.266, 2.458, 17.706], [9.171, 1.807, 7.712], [7.974, 6.078, 5.597], [4.052, 2.138, 12.236], [6.774, 4.021, 6.576], [9.333, 6.546, 8.339], [4.77, 2.345, 10.789], [2.059, 8.61, 8.844], [3.942, 9.496, 15.826], [5.366, 3.629, 8.657], [9.585, 6.506, 9.914], [2.837, 3.448, 9.217], [5.063, 7.714, 9.625], [8.251, 4.642, 6.376], [4.176, 4.858, 10.907], [5.342, 8.174, 13.158], [4.098, 3.502, 13.242], [6.03, 10.327, 8.781], [4.247, 4.987, 6.613], [6.762, 0.04, 10.228], [10.263, 1.562, 8.864], [2.337, 8.598, 10.391], [8.074, 7.434, 7.784], [4.642, 2.486, 6.358], [9.298, 1.867, 6.092], [9.106, 3.44, 5.654], [9.427, 0.61, 9.921], [2.879, 0.58, 6.266], [7.169, 1.406, 13.479], [0.33, 6.282, 10.916], [4.71, 0.629, 8.24], [7.489, 8.835, 5.67], [5.586, 1.568, 13.04], [4.408, 0.924, 6.65], [1.611, 7.258, 10.92], [1.989, 10.314, 12.63], [7.22, 0.104, 7.727], [4.094, 5.005, 12.532], [5.75, 8.758, 8.544], [9.016, 5.047, 7.765], [2.831, 7.26, 6.71], [0.336, 2.778, 9.718], [1.69, 9.903, 11.087], [1.318, 0.357, 6.646], [1.547, 7.996, 7.436], [1.659, 3.402, 10.404], [2.836, 5.746, 13.145], [2.383, 2.676, 11.653], [7.268, 7.373, 6.351], [4.265, 6.544, 7.033], [3.98, 1.979, 15.483], [5.257, 3.793, 7.045], [1.049, 0.831, 8.183], [8.972, 8.029, 12.69], [5.643, 7.14, 6.391], [7.098, 10.354, 6.115], [3.448, 0.638, 12.58], [3.942, 8.5, 10.526], [0.276, 7.023, 7.719], [8.265, 0.132, 10.936], [5.554, 5.604, 12.932], [0.971, 4.82, 10.922], [8.124, 0.929, 5.453], [6.134, 7.04, 12.396], [6.115, 2.11, 20.535], [0.58, 2.153, 24.67], [0.58, 7.408, 24.668], [5.833, 3.306, 25.092], [2.789, 7.35, 18.101], [5.59, 3.671, 19.376], [9.334, 8.558, 25.093], [9.331, 9.993, 23.564], [0.388, 1.047, 20.966], [9.339, 7.517, 21.331], [2.325, 8.555, 25.094], [7.58, 7.409, 24.673], [7.58, 0.904, 23.084], [4.079, 0.904, 23.082], [2.33, 4.742, 23.572], [5.831, 8.557, 25.101], [9.331, 6.115, 25.042], [9.128, 2.132, 20.857], [9.357, 10.161, 21.498], [2.426, 7.544, 20.967], [7.66, 6.194, 17.422], [0.521, 1.508, 17.536], [6.141, 8.826, 18.822], [5.651, 7.461, 20.57], [7.584, 3.63, 23.277], [4.08, 6.155, 23.086], [0.583, 6.146, 23.089], [5.855, 7.261, 17.532], [0.582, 3.621, 23.279], [4.08, 7.406, 24.673], [5.827, 0.866, 25.038], [2.329, 9.991, 23.563], [5.61, 2.874, 17.618], [0.58, 8.87, 23.27], [2.333, 6.113, 25.043], [5.832, 4.746, 23.567], [7.685, 10.069, 19.499], [4.268, 0.81, 20.901], [1.618, 7.785, 15.792], [5.83, 9.994, 23.569], [9.334, 4.744, 23.57], [7.508, 6.242, 20.938], [5.821, 4.99, 21.45], [9.25, 5.026, 21.35], [2.357, 3.907, 19.359], [5.869, 10.233, 21.529], [2.328, 3.303, 25.1], [7.845, 7.496, 19.27], [4.081, 3.629, 23.282], [8.908, 7.613, 16.798], [2.315, 4.941, 21.427], [4.065, 6.324, 20.98], [9.392, 5.111, 17.561], [9.329, 0.863, 25.037], [4.081, 8.877, 23.284], [0.58, 0.896, 23.085], [4.098, 5.064, 19.359], [0.904, 2.469, 19.665], [7.579, 6.156, 23.089], [0.766, 5.211, 19.36], [9.318, 8.846, 19.858], [9.331, 3.305, 25.097], [5.828, 6.115, 25.041], [2.277, 0.323, 17.562], [7.581, 2.16, 24.666], [0.663, 6.447, 20.966], [7.579, 8.877, 23.282], [2.329, 0.861, 25.035], [4.079, 2.156, 24.668], [7.582, 0.88, 21.013], [2.346, 10.6, 21.241], [3.751, 2.462, 19.873], [6.405, 9.931, 17.206], [1.644, 9.956, 15.456], [1.0, 0.553, 13.601], [0.233, 10.378, 19.371], [3.941, 7.21, 16.356], [9.433, 3.841, 19.403], [0.556, 6.544, 17.284], [4.858, 10.018, 13.948], [7.27, 4.95, 15.974], [4.423, 10.014, 19.294], [0.373, 7.75, 19.25], [2.234, 9.11, 19.182], [8.105, 1.192, 12.16], [10.231, 10.362, 16.6], [7.076, 10.492, 14.313], [10.108, 6.817, 12.3], [9.576, 8.546, 14.081], [2.091, 3.473, 17.509], [9.282, 3.696, 15.793], [5.59, 3.63, 15.41], [3.993, 5.073, 15.772], [0.584, 2.311, 15.735], [8.424, 9.528, 15.848], [0.584, 5.198, 15.276], [4.47, 0.774, 17.18], [7.295, 4.903, 19.266], [1.231, 6.916, 13.896], [2.334, 3.625, 15.3], [2.43, 8.952, 13.438], [7.614, 2.614, 14.464]]}, "notes_on_the_results": {"known_limit": "Where our DFT code holds a lanthanide's 4f shell in the core, it uses pslibrary's PAW files with an added f projector. That projector was set by agreement with VASP, so a repeat in VASP isn't wholly independent. "}, "run_times": ["melt and quench of 2 cells with the learned potential PET-MAD, 64 runs (174 atoms): 2,479 to 5,408 s each on 4 vCPUs (AMD EPYC, Intel Xeon).", "r²SCAN relaxation in our DFT code, 127 runs (174 atoms): 151 to 1,354 s each on 16 vCPUs (AMD EPYC, Intel Xeon).", "HSE06 single point in our DFT code, 4 runs (174 atoms): 646 to 1,273 s each on 16 vCPUs (AMD EPYC, Intel Xeon)."]}